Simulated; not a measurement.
{"formula": "Nd2Ti2O7", "space_group": "P2_1", "property": "the electronic and static permittivities, Born charges and optical vibrations at Γ", "method": {"name": "the dielectric response, starting from the crystal as relaxed in LDA", "program": "our DFT code", "run_in": "LDA", "as_run": ["Our DFT code calculated the response to a field and the vibrations at Γ by perturbation theory in LDA, for the relaxed crystal."], "by_quantity": ["birefringence: LDA, of the electrons alone, at long wavelengths; in size", "refractive index: LDA, of the electrons alone, at long wavelengths"], "in_general": "Perturbation theory gives the electronic permittivity and, except in most magnets, the Born charges. Where it can't take the ground state's functional, another stands in. Harmonic vibrations give the ions' part. Against measurements, r²SCAN's electronic permittivity was typically 5% off (HSE06's 2%), at worst 31% high or 66% low, and the top frequency 3%. Across 120 crystals, r²SCAN's static permittivity was typically 4% off below 20, and 21% above. Our DFT code gives the electrons' response and force constants. A repeat uses VASP. Our own scripts take slopes where runs give only forces or Berry phases, impose symmetry and sum rules, find the modes, and apply Gonze and Lee's formulas.", "caveats": ["Our PAW files hold the 4f electrons of Nd in the core, as those of a trivalent ion, so its 4f moments and levels are left out unless a method treats that shell by name."]}, "notes": ["Our DFT code calculated the response to a field and the vibrations at Γ by perturbation theory in LDA, for the relaxed crystal."], "values": {"electronic_permittivity": 5.65, "static_permittivity": 34.7, "refractive_index": 2.377, "birefringence": 0.109, "lowest_optical_vibration_at_Γ_in_cm⁻¹": 65, "highest_vibration_at_Γ_without_the_longitudinal_shift_in_cm⁻¹": 817, "highest_vibration_at_Γ_with_the_longitudinal_shift_in_cm⁻¹": 847}, "structure": {"cell": {"a": 7.583, "b": 5.402, "c": 12.883, "beta": 98.54}, "sites": [["Nd", "2a", 0.145, 0, 0.0718], ["Nd", "2a", 0.229, 0.5941, 0.4091], ["Nd", "2a", 0.2815, 0.106, 0.6208], ["Nd", "2a", 0.3507, 0.5702, 0.8826], ["Ti", "2a", 0.0312, 0.5912, 0.6185], ["Ti", "2a", 0.0736, 0.0698, 0.8201], ["Ti", "2a", 0.4152, 0.5623, 0.1742], ["Ti", "2a", 0.4721, 0.0931, 0.3791], ["O", "2a", 0.0234, 0.9073, 0.6829], ["O", "2a", 0.0421, 0.3285, 0.5181], ["O", "2a", 0.0787, 0.7997, 0.9067], ["O", "2a", 0.1182, 0.3925, 0.7278], ["O", "2a", 0.1304, 0.2868, 0.9295], ["O", "2a", 0.1747, 0.6616, 0.1973], ["O", "2a", 0.223, 0.0385, 0.3917], ["O", "2a", 0.2728, 0.6781, 0.5917], ["O", "2a", 0.327, -0.0001, 0.8063], ["O", "2a", 0.3736, 0.277, 0.1107], ["O", "2a", 0.4094, 0.7705, 0.0575], ["O", "2a", 0.4336, 0.4112, 0.3183], ["O", "2a", 0.4676, 0.3294, 0.5196], ["O", "2a", 0.4961, 0.3969, 0.7308]], "relaxed_in": "LDA", "starting_structure": "a measured one from the Crystallography Open Database"}, "notes_on_the_results": {"notes": ["Electronic permittivity ε∞, with the ions held: 5.81 along b, and from 5.31 to 5.82 in the plane of a and c, with a mean of 5.65. Well below the gap and above the vibrations, the mean gives a refractive index of 2.377, and the birefringence is 0.109.", "Born charges in e, as means over directions, with their range over an element's sites: Nd +3.91 to +4.34, Ti +5.48 to +5.73, O −3.02 to −2.57.", "Static permittivity, with the ions free and the cell held: 33.8 along b, and from 25.6 to 44.8 in the plane of a and c, with a mean of 34.7. Of the 29.1 that the ions add to the mean, 2.92 comes from the vibration at 221 cm⁻¹ (kinetic energy 44% O, 40% Ti and 15% Nd), 2.76 from that at 245 cm⁻¹ (57% O and 38% Ti) and 2.35 from that at 255 cm⁻¹ (67% O and 27% Ti). The lowest vibration that adds 0.1 or more is at 65 cm⁻¹ (75% Nd, 14% O and 11% Ti), and adds 1.11. The polar vibrations' mean frequency, weighted by what each adds and taken over inverse squares, is 156 cm⁻¹.", "Optical vibrations at Γ, without the longitudinal shift, run from 65 to 817 cm⁻¹, and number 129. The lowest one's kinetic energy is 75% Nd, 14% O and 11% Ti, and the highest one's 87% O and 13% Ti. With the field that a long polar wave brings, the highest frequency in any direction is 847 cm⁻¹."]}, "run_times": {"this_calculation": ["Our DFT code, LDA DFPT Γ-point phonons, permittivity and Born charges with their ground state (44 atoms, 36 k-points, 144-point k-mesh for the field's response in a reduced basis): 43 min on 16 vCPUs (AMD EPYC)."]}}